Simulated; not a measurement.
{"formula": "BaAuSbTe3", "space_group": "P2_1/m", "property": "Mössbauer parameters", "of": {"nucleus": "121Sb"}, "method": {"name": "r²SCAN+rVV10", "program": "dft", "known_error": "In our tests its isomer shifts missed 16 measured ones by 0.5 mm/s on average, and its quadrupole couplings missed 83 measured ones of various elements, three of them Sb's, by 10% in the median."}, "notes": ["The parameters are for atoms at rest. Velocities are for the γ ray of 37.13 keV. The coupling is eQVzz, for the ground level's tabulated quadrupole moment Q of −543 mb (Stone, IAEA, INDC(NDS)-0833, 2021).", "The isomer shift is against InSb, from the density at the nucleus by a straight line that is fitted to the measured shifts of 16 sites. In our tests that line put InSb itself at +0.47 mm/s, and not at zero. How well it ranks similar crystals hasn't been tested.", "Spin–orbit coupling is left out, which can move the gradients at and beside Au, Sb and Te. In our tests it moved some heavy elements' by next to nothing, and Bi's in Bi₂Se₃ by over half.", "The remaining notes are on the crystal's structure and ground state.", "The ground state's two gaps alone don't show whether spin–orbit coupling has inverted the bands.", "Without spin–orbit coupling, a narrow gap in r²SCAN+rVV10 of a compound of Sb, Te, Hg or Tl can be too wide as well as too narrow.", "With spin–orbit coupling a gap in r²SCAN+rVV10 is usually too narrow, unless the bands are inverted, so it needn't be nearer the real one than the gap without."], "structure": {"cell": {"a": 9.136, "b": 4.484, "c": 9.882, "beta": 102.77}, "sites": [["Ba", "2e", 0.177, 0.25, 0.2611], ["Au", "2e", 0.0686, 0.25, 0.5811], ["Sb", "2e", 0.6643, 0.25, 0.1428], ["Te", "2e", 0.114, 0.25, 0.8793], ["Te", "2e", 0.5605, 0.25, 0.8323], ["Te", "2e", 0.7489, 0.25, 0.4644]], "relaxed_in": "r²SCAN+rVV10", "starting_structure": "a calculated one from the Alexandria database"}, "values": {"sites": {"Sb": {"isomer_shift_mm_per_s": -7.11, "quadrupole_coupling_mm_per_s": 2.7, "Vzz_1e21_V_per_m2": -6.16, "asymmetry": 0.04, "Vzz_axis": "towards a neighbouring Te"}}}, "ground_state": {"method": "r²SCAN+rVV10", "program": "dft", "energy_above_hull_meV_per_atom": 65, "magnetic_order": "none"}, "notes_on_the_results": {"notes": ["By Löwdin's projections, Sb's valence shell holds 1.95 s and 2.62 p electrons, of which the p orbital along the axis of Vzz holds 0.90 electrons, and the two across it 0.86 each on average. These counts move charge from anions to cations, so they compare only between sites with like neighbours, and to about 0.03 electron. In our tests an imbalance of under 0.2 electron followed the gradient poorly. In a few test crystals an s electron was worth about −19 mm/s of shift, and a p electron +1."]}, "run_times": {"this_property": ["r²SCAN+rVV10 single point with electric field gradients (12 atoms, 100 k-points): 11 s on 16 vCPUs (AMD EPYC).", "r²SCAN+rVV10 single point (12 atoms, 100 k-points): 20 s on 16 vCPUs (AMD EPYC).", "Together these used 8.3 vCPU-minutes."]}}